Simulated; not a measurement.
{"formula": "MnAu6Zn12", "space_group": "R-3", "property": "orbital make-up of the electronic states", "method": {"name": "r²SCAN, with Löwdin's projections of the states", "program": "our DFT code", "known_error": "In our tests on 61 crystals, our DFT code and VASP agreed within 0.05 eV on a centre and 1 point on a share nine times in ten, but another choice of orbitals often changes a share by 10 to 60% of itself, and typically moves a centre by 0.1 eV, or by 0.3 for an early metal's d and 0.7 for a metal's p."}, "notes": ["Our DFT code projects the states on free atoms' orbitals, made orthogonal by Löwdin's method, and our own script averages over energy, so counts and shares are approximate.", "A shell's centre is the mean energy of the middle 80% of its filled states, over all its element's atoms, and its marks are the means around their 10% and 90% points. Its count includes its share of the bonds, so a formally empty shell has one too.", "In our tests against measurement (in arXiv:1505.05245 and arXiv:2007.11150), r²SCAN put the d states of Zn and Cd 1.6 to 3.2 eV too high.", "Energies are from the Fermi level, and states are counted down to −12 eV, or −17 for Zn 3d. A shell may have gaps between its marks, so its centre is a mean and needn't be a level. Weight in a distant band can pull a mark far out, and the centre too.", "Densities of states are of both spins, and are converged to about 5%, except beside narrow peaks and in dips. Those at the Fermi level are averaged over about 0.1 eV, so beside a steep edge they take in its tail.", "These states are calculated without spin–orbit coupling, which would split Au 5d.", "The remaining notes are on the crystal's structure and ground state.", "r²SCAN can give a metal moments that are too large, or that the real one lacks, and can choose the wrong order."], "caution": "Some of these results are doubtful; see the notes after them.", "values": {"filled_shells": {"Mn 3d": {"electrons_per_atom": 5.7, "centre_eV": -3.22, "lower_mark_eV": -5.7, "upper_mark_eV": -1.2}, "Au 5d": {"electrons_per_atom": 9.8, "centre_eV": -5.35, "lower_mark_eV": -7.3, "upper_mark_eV": -3.9}, "Zn 3d": {"electrons_per_atom": 10.0, "centre_eV": -7.82, "lower_mark_eV": -8.4, "upper_mark_eV": -7.0}}, "states_at_the_fermi_level_per_eV_per_atom": 0.26, "mean_states_per_eV_per_atom_in_ranges_from_the_fermi_level": {"−1.5 to 0 eV": 0.28, "−0.3 to 0 eV": 0.26, "0 to 0.3 eV": 0.24, "0 to 1.5 eV": 0.28}, "shares_at_the_fermi_level_percent": {"Mn 3d": 10, "Au 5d": 6, "Zn 3d": 1, "the rest": 83}, "states_at_the_fermi_level_per_eV_per_atom_of_its_element": {"Mn 3d": 0.48, "Au 5d": 0.049, "Zn 3d": 0.005}}, "structure": {"cell": {"a": 9.417, "c": 11.589}, "sites": [["Mn", "3a", 0, 0, 0], ["Au", "18f", 0.0168, 0.4233, 0.7151], ["Zn", "18f", 0.0479, 0.1819, 0.8104], ["Zn", "18f", 0.0544, 0.849, 0.4105]], "relaxed_in": "r²SCAN", "starting_structure": "a calculated one from the Alexandria database"}, "ground_state": {"method": "r²SCAN", "program": "our DFT code", "energy_above_hull_meV_per_atom": 29, "magnetic_order": "ferromagnetic"}, "notes_on_the_results": {"notes": ["Within 1.5 eV of the Fermi level the density of states, per eV and atom and averaged over about 0.1 eV, is highest (0.46) at +1.35 eV. Within 1.5 eV of the Fermi level it is lowest (0.18) at +0.55 eV.", "The rest of the states lies in shells that aren't named, such as most elements' outer s, or in no orbital, as between the atoms. At the Fermi level it is so large that the named shells are a poor description. Most metals' empty p shells aren't projected on, so their neighbours' counts and shares take in part of that weight."]}, "run_times": {"this_property": ["Our DFT code, r²SCAN single point with density of states, 2 runs (19 atoms, 10×10×10 k-mesh for the density of states, spin-polarised): 2.2 min (8×8×8 k-mesh) and 2.7 min (6×6×6 k-mesh) on 16 vCPUs."]}}